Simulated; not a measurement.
{"formula": "Ga(SO4)F", "space_group": "P-1", "property": "effective masses", "method": {"name": "r²SCAN without spin–orbit coupling or phonons, as the bare bands' conductivity masses, averaged over each edge's carriers at 300 K", "program": "The DFT code and BoltzTraP2 26.3.1", "known_error": "We have no test on bands as narrow as its holes', whose masses depend strongly on the functional, and whose real carriers often hop as small polarons, while in our tests the electrons' masses of 12 semiconductors were 8% off HSE06's."}, "notes": ["A carrier's mass is the harmonic mean over directions.", "The distance to the next band is the least at one k-point, among the states within 0.1 eV of the edge.", "The remaining notes are on the crystal's structure and ground state.", "The gap in r²SCAN is typically 20 to 30% too narrow, by our tests."], "structure": {"cell": {"a": 5.101, "b": 5.053, "c": 7.24, "alpha": 67.61, "beta": 68.44, "gamma": 83.83}, "sites": [["Ga", "1a", 0, 0, 0], ["Ga", "1g", 0, 0.5, 0.5], ["S", "2i", 0.3595, 0.0698, 0.2616], ["O", "2i", 0.2403, 0.2016, 0.4229], ["O", "2i", 0.2159, 0.1703, 0.1045], ["O", "2i", 0.3392, 0.8433, 0.8468], ["O", "2i", 0.3325, 0.7541, 0.369], ["F", "2i", 0.0627, 0.351, 0.7628]], "relaxed_in": "r²SCAN", "starting_structure": "a calculated one from the Open Quantum Materials Database"}, "values": {"electron_mass_mₑ": 0.6, "electron_masses_by_direction_mₑ": {"at 13° from the normal to the bc plane": 0.51, "at 18° from the normal to the ab plane": 0.58, "at 13° from b": 0.73}, "electron_density_of_states_mass_mₑ": 0.59, "effective_density_of_conduction_states_at_300_K_per_cm3": 1.1e+19, "conduction_bottom_at": "Γ", "distance_to_the_next_conduction_band_eV": 2.15, "hole_mass_mₑ": 4.8, "hole_masses_by_direction_mₑ": {"at 10° from a": 2.4, "at 10° from [1−1−1]": 5.7, "at 18° from the normal to the ac plane": 35}, "hole_density_of_states_mass_mₑ": 5.8, "effective_density_of_valence_states_at_300_K_per_cm3": 3.5e+20, "valence_top_at": "Γ", "distance_to_the_next_valence_band_eV": 0.12}, "ground_state": {"method": "r²SCAN", "program": "dft", "energy_above_hull_meV_per_atom": 0, "magnetic_order": "none"}, "run_times": {"this_property": ["r²SCAN single point with band energies, 5 runs (14 atoms, 72 k-points): from 8 s (bands at 262 k-points) to 14 s (bands at 320 k-points) on 16 vCPUs (AMD EPYC), summing to 53 s.", "BoltzTraP2, band interpolation and Boltzmann transport (14 atoms, 5 bands, 708 irreducible k-points): 13 s on 4 vCPUs (AMD EPYC).", "Together these used 15 vCPU-minutes."]}}